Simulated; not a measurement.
{"molecule": "TiBr3", "what": "How titanium tribromide ionises, takes up an electron and breaks into ions, in the gas", "formula": "Br3Ti", "about": "Each species is calculated as one molecule in vacuum, in its lowest form found. Molecules are chosen to fill series, and some have never been made.", "series": ["The ions of MBr3, in the gas", "The ions of TiBr2X, in the gas", "The ions of TiX3, in the gas", "The ions of TiCl₃₋ₙBrₙ, in the gas", "The ions of TiBrₙ, in the gas", "Ions by the loss of Br from MBr3, in the gas", "Ions by the loss of Br from TiBr2X, in the gas", "Ions by the loss of X from TiBr2X, in the gas", "Ions by the loss of X from TiX3, in the gas", "Ions by the loss of Br from TiCl₃₋ₙBrₙ, in the gas", "Ions by the loss of Br from TiBrₙ, in the gas"], "method": {"program": "PySCF 2.15.1, with density fitting. Our own code converges most of its orbitals, by direct minimisation, moves the atoms, and does some of its sums in a faster order.", "structures": "Relaxed in ωB97X-D3(BJ) and def2-TZVP (def2-SVP on C and H past 12 atoms), with core potentials beyond Kr, and with diffuse s and p functions for an anion. Differences of its forces gave the harmonic vibrations. Hirshfeld's charges and spins rest on spherical, spin-restricted Hartree–Fock atoms in their ground configurations, with fractional fillings.", "search": "A neutral's shapes, conformers and spins were searched with the learned potential OrbMol-v2, and then with DFT. Each ion was relaxed in its likely spins, first in def2-SVP, from the neutral's structure, from forms that the potential proposed and, with up to 8 atoms, from stretched and bent ones. It's the lowest form that any start reached, even if its bonds changed. Other isomers weren't searched for, and may lie lower.", "energies": "Differences of single points on those structures, with all electrons and scalar relativity (X2C), in x2c-TZVPPall with diffuse s, p and d functions (on H, x2c-TZVPall with a diffuse s). Each electronic state is the lowest found in ωB97X-D3(BJ), and the other methods start from it. Open shells are unrestricted, and so is a singlet where that was found to lower it. The main method is ωB97M-V, whose VV10 term is added after convergence, and B2GP-PLYP is a double hybrid. Each species has the spin that is lowest in ωB97M-V, unless all three other functionals put another lower. PBE0, and r²SCAN more so, tend to spread a hole or an extra electron too widely, which makes such ions too stable. An anion counts only if it holds its electron, in ωB97M-V and at its own structure, since the energy of one that doesn't depends on the basis.", "CCSD(T)": "On BHandHLYP's determinant of the same state, in x2c-QZVPPall with diffuse s to f functions (on H, x2c-TZVPPall with diffuse s and p). The empty orbitals are cut to the natural ones with fillings over about 10⁻⁴, and MP2 adds the rest. The valence is correlated, with the outer core of groups 1 to 12 and the filled d shell of groups 13 and 14. It isn't extrapolated to a complete basis.", "shared_terms": "Every method's value includes the same spin–orbit shift, from two-component X2C with Boettger's screening, in a split-valence basis, with 30% exact and 70% non-collinear Slater exchange, whose spin part is scaled where a transition metal's spin would otherwise change. In tests that scaling itself lowered a state by up to 0.14 eV (2% of an ionisation energy), and which states had it isn't recorded. The shift can also miss much of a degenerate level's lowering, which matters most in small radicals of heavy metals. Adiabatic values and thresholds are for 0 K, with the same unscaled zero-point energies. Vertical ones have none. An affinity is positive where the anion lies below the neutral.", "neutrals_whose_search_was_refined_in_PBE0-D3(BJ)_in_dft": ["TiBr3", "TiBr2"]}, "checks_against_measurements": ["On 24 measured vertical ionisation energies of transition metals' compounds (d⁰ and d¹⁰ halides and oxides, metallocenes and two carbonyls), ωB97M-V is off by a mean of 0.22 eV (2.3%), which passes the limit of 5% that was set beforehand, as do its trends. Its mean signed error is -0.7%, and its largest is 0.64 eV. Its differences between related molecules are 32% off, and 27 of the 30 that are clearly not zero have the right sign. The other methods' mean errors are PBE0-D3(BJ) 3.5% on 24, r²SCAN-D4 4.2% on 24, B2GP-PLYP-D3(BJ) 4.2% on 24, CCSD(T) 1.6% on 16.", "On 23 measured adiabatic ionisation energies of transition metals' compounds (small oxides, carbonyls, Cp compounds and three monofluorides), ωB97M-V is off by a mean of 0.22 eV (2.9%), which passes the limit of 5% that was set beforehand, as do its trends. It had no case like this one, so this counts as unchecked.", "On 36 measured adiabatic electron affinities of transition metals' compounds (mostly oxides and carbonyls, with only two halides), ωB97M-V is off by a mean of 0.20 eV (9.8%), which passes the limit of 12% that was set beforehand, as do its trends. It had no case like this one, so this counts as unchecked.", "On 14 measured vertical detachment energies (two thirds of them of metal halides' closed-shell anions), ωB97M-V is off by a mean of 0.13 eV (2.7%), but that is too few to judge. It gave no value for 1 more. Its mean signed error is -2.0%, and its largest is 0.22 eV. Its differences between related molecules are 17% off, and 5 of the 5 that are clearly not zero have the right sign. The other methods' mean errors are PBE0-D3(BJ) 11.1% on 14, r²SCAN-D4 15.0% on 14, B2GP-PLYP-D3(BJ) 5.4% on 14, CCSD(T) 1.2% on 14.", "On 16 measured thresholds of dissociative ionisation (of halomethanes, three hydrides and three carbonyls), ωB97M-V is off by a mean of 0.25 eV (2.1%), which passes the limit of 3% that was set beforehand, as do its trends. It had no case like this one, so this counts as unchecked.", "Vertical affinities and the other thresholds have no check of their own."], "check_of_the_search": "120 of these molecules, of up to 25 atoms, were drawn at random and calculated again from other starts, with twice the search. Of 63 main-group ones, 59 kept their ionisation energies and adiabatic affinity within 0.05 eV (about 0.5% of an ionisation energy), and in 1 a value changed by over 0.2 eV or only one search found the ion. Of 57 with a transition metal, 54 kept their ionisation energies and adiabatic affinity within 0.05 eV (about 0.5% of an ionisation energy), and in none a value changed by over 0.2 eV or only one search found the ion.", "check_in_a_second_code": "Psi4 1.11 repeated ωB97M-V's single points for 56 small molecules drawn at random, from its own first guess and with no search for the electronic state. Of 99 adiabatic ionisation energies and affinities, 88 agree within 0.02 eV (about 0.2% of an ionisation energy, or 1% of an affinity), and 9 differ by over 0.1 eV. In 8 of those Psi4's total energies are the higher, as they would be if it stopped in a higher state. The median difference is 0.3 meV. ", "doubts": ["Some of these results are doubtful; see the notes after them."], "ionisation": {"vertical_ionisation_energy": {"eV": {"ωB97M-V": 9.18, "PBE0-D3(BJ)": 8.89, "r²SCAN-D4": 8.53, "B2GP-PLYP-D3(BJ)": 8.45, "CCSD(T)": 8.67}, "agreement": "They agree on its sign, and span 0.73 eV (8% of ωB97M-V's).", "of_which_eV": {"spin–orbit": -0.02}}, "adiabatic_ionisation_energy": {"eV": {"ωB97M-V": 8.94, "PBE0-D3(BJ)": 8.69, "r²SCAN-D4": 8.38, "B2GP-PLYP-D3(BJ)": 8.3, "CCSD(T)": 8.5}, "agreement": "They agree on its sign, and span 0.64 eV (7% of ωB97M-V's).", "of_which_eV": {"zero-point": 0.02, "spin–orbit": -0.01}}, "the_ion's_relaxation_from_the_neutral's_structure_in_ωB97M-V_eV": -0.26, "the_orbital_that_is_emptied_in_ωB97M-V": {"percent_on": {"Ti 3d": 81, "Ti 4s": 9, "beyond the free atoms' filled and partly filled shells": 6}, "rms_radius_Å": 1.1, "without_that_electron_it_is_a": "singlet"}}, "attachment": {"vertical_electron_affinity": {"eV": {"ωB97M-V": 1.99, "PBE0-D3(BJ)": 1.87, "r²SCAN-D4": 1.67, "B2GP-PLYP-D3(BJ)": 1.75, "CCSD(T)": 1.8}, "agreement": "They agree on its sign, and span 0.32 eV (16% of ωB97M-V's).", "of_which_eV": {"spin–orbit": -0.01}}, "adiabatic_electron_affinity": {"eV": {"ωB97M-V": 2.45, "PBE0-D3(BJ)": 2.25, "r²SCAN-D4": 2.03, "B2GP-PLYP-D3(BJ)": 2.18, "CCSD(T)": 2.19}, "agreement": "They agree on its sign, and span 0.42 eV (17% of ωB97M-V's).", "of_which_eV": {"zero-point": 0.02, "spin–orbit": -0.01}}, "anion's_vertical_detachment_energy": {"eV": {"ωB97M-V": 2.87, "PBE0-D3(BJ)": 2.68, "r²SCAN-D4": 2.43, "B2GP-PLYP-D3(BJ)": 2.61, "CCSD(T)": 2.65}, "agreement": "They agree on its sign, and span 0.44 eV (15% of ωB97M-V's).", "of_which_eV": {"spin–orbit": -0.01}}, "the_ion's_relaxation_from_the_neutral's_structure_in_ωB97M-V_eV": -0.44, "the_extra_electron's_orbital_in_the_relaxed_anion_in_ωB97M-V": {"percent_on": {"Ti 3d": 84, "Br 4p": 10, "beyond the free atoms' filled and partly filled shells": 6}, "rms_radius_Å": 1.2, "without_that_electron_it_is_a": "doublet"}}, "breaking": {"a_threshold_is": "The least energy that an electron has to bring, for two parts at rest in their lowest forms. An ion can appear later than that, since no barrier or rate of breaking is calculated, and attachment happens only at the molecule's resonances, which aren't calculated either. A negative threshold means that the step gives out energy. To break a bond into neutrals or an ion pair, an electron usually has to excite the molecule first, which can take several eV more than the energy given. Only the breaks that are listed were calculated, and another, such as one within a ligand or the loss of H2 or HX, may need less.", "breaks": [{"parts": [{"species": "TiBr2", "name": "titanium dibromide", "spins": {"TiBr2": "triplet", "TiBr2⁺": "doublet", "TiBr2⁻": "quartet"}, "in_ωB97M-V_eV": {"adiabatic ionisation energy": 8.11, "adiabatic electron affinity": 1.41}}, {"species": "Br", "name": "bromine atom", "spins": {"Br": "doublet", "Br⁺": "triplet", "Br⁻": "singlet"}, "in_ωB97M-V_eV": {"adiabatic ionisation energy": 11.71, "adiabatic electron affinity": 3.23}}], "thresholds": [{"bond dissociation energy at 0 K": "TiBr3 → TiBr2 + Br", "eV": {"ωB97M-V": 3.55, "PBE0-D3(BJ)": 3.76, "r²SCAN-D4": 4.01, "B2GP-PLYP-D3(BJ)": 3.81, "CCSD(T)": 3.82}, "agreement": "They agree on its sign, and span 0.46 eV (13% of ωB97M-V's).", "of_which_eV": {"zero-point": -0.04, "spin–orbit": -0.15}}, {"dissociative ionisation": "e⁻ + TiBr3 → TiBr2⁺ + Br + 2 e⁻", "eV": {"ωB97M-V": 11.66, "PBE0-D3(BJ)": 11.73, "r²SCAN-D4": 11.82, "B2GP-PLYP-D3(BJ)": 11.78, "CCSD(T)": 11.82}, "agreement": "They agree on its sign, and span 0.16 eV (1% of ωB97M-V's).", "of_which_eV": {"zero-point": -0.02, "spin–orbit": -0.16}, "dissociation_energy_of_TiBr3⁺_into_these_in_ωB97M-V_eV": 2.71}, {"dissociative ionisation": "e⁻ + TiBr3 → TiBr2 + Br⁺ + 2 e⁻", "eV": {"ωB97M-V": 15.26, "PBE0-D3(BJ)": 15.51, "r²SCAN-D4": 15.82, "B2GP-PLYP-D3(BJ)": 15.48, "CCSD(T)": 15.5}, "agreement": "They agree on its sign, and span 0.56 eV (4% of ωB97M-V's).", "of_which_eV": {"zero-point": -0.04, "spin–orbit": -0.2}, "dissociation_energy_of_TiBr3⁺_into_these_in_ωB97M-V_eV": 6.31}, {"dissociative attachment": "e⁻ + TiBr3 → TiBr2⁻ + Br", "eV": {"ωB97M-V": 2.14, "PBE0-D3(BJ)": 2.27, "r²SCAN-D4": 2.48, "B2GP-PLYP-D3(BJ)": 2.46, "CCSD(T)": 2.51}, "agreement": "They agree on its sign, and span 0.37 eV (17% of ωB97M-V's).", "of_which_eV": {"zero-point": -0.05, "spin–orbit": -0.15}, "dissociation_energy_of_TiBr3⁻_into_these_in_ωB97M-V_eV": 4.59}, {"dissociative attachment": "e⁻ + TiBr3 → TiBr2 + Br⁻", "eV": {"ωB97M-V": 0.32, "PBE0-D3(BJ)": 0.5, "r²SCAN-D4": 0.68, "B2GP-PLYP-D3(BJ)": 0.58, "CCSD(T)": 0.56}, "agreement": "They agree on its sign, and span 0.36 eV (113% of ωB97M-V's).", "of_which_eV": {"zero-point": -0.04, "spin–orbit": 0.01}, "dissociation_energy_of_TiBr3⁻_into_these_in_ωB97M-V_eV": 2.76}, {"ion pair": "e⁻ + TiBr3 → TiBr2⁺ + Br⁻ + e⁻", "eV": {"ωB97M-V": 8.43, "PBE0-D3(BJ)": 8.47, "r²SCAN-D4": 8.49, "B2GP-PLYP-D3(BJ)": 8.54, "CCSD(T)": 8.56}, "agreement": "They agree on its sign, and span 0.13 eV (2% of ωB97M-V's).", "of_which_eV": {"zero-point": -0.02, "spin–orbit": 0.0}}]}], "notes": ["In ωB97M-V the lowest dissociative ionisation here is e⁻ + TiBr3 → TiBr2⁺ + Br + 2 e⁻, at 11.66 eV. It's the lowest in the other methods too.", "In ωB97M-V the lowest dissociative attachment here is e⁻ + TiBr3 → TiBr2 + Br⁻, at 0.32 eV. It's the lowest in the other methods too."]}, "structures": [{"species": "TiBr3", "spin": "doublet", "⟨S²⟩_in_ωB97M-V": 0.75, "in_ωB97X-D3(BJ)": {"parts": [{"part": "Ti", "count": 1, "Hirshfeld_charge_e": 0.4, "Hirshfeld_spin": 1.01}, {"part": "Br", "count": 3, "distances_Å": {"Ti–Br": 2.333}, "Hirshfeld_charge_e": -0.13, "Hirshfeld_spin": 0.0}], "angles_degrees": {"Br–Ti–Br": [120]}, "zero_point_energy_eV": 0.078, "harmonic_wavenumbers_cm⁻¹": "64 64 72 232 415 415", "atoms_Å": "Ti 0.000 0.000 0.000; Br 1.120 -1.367 -1.522; Br 0.031 2.317 -0.271; Br -1.151 -0.950 1.792"}}, {"species": "TiBr3⁺", "spin": "singlet", "spins_relaxed": ["singlet", "triplet"], "starts_relaxed": {"by the learned potential": 22, "by DFT": 8}, "in_ωB97X-D3(BJ)": {"parts": [{"part": "Ti", "count": 1, "Hirshfeld_charge_e": 0.66}, {"part": "Br", "count": 3, "distances_Å": {"Ti–Br": 2.238}, "Hirshfeld_charge_e": 0.11}], "angles_degrees": {"Br–Ti–Br": [112]}, "zero_point_energy_eV": 0.095, "harmonic_wavenumbers_cm⁻¹": "80 86 87 331 472 472", "atoms_Å": "Ti 0.000 0.000 0.000; Br 0.504 -1.288 -1.760; Br -0.483 2.102 -0.599; Br -1.598 -0.905 1.278"}}, {"species": "TiBr3⁻", "spin": "triplet", "⟨S²⟩_in_ωB97M-V": 2.0, "spins_relaxed": ["singlet", "triplet"], "electronic_energies_of_other_low_spins_over_this_one_eV": {"singlet": {"ωB97M-V": 0.31, "PBE0-D3(BJ)": 0.33, "r²SCAN-D4": 0.3, "B2GP-PLYP-D3(BJ)": 0.35, "note": "This is a mixture of spins (⟨S²⟩ is 0.92 in ωB97M-V), so the pure singlet's gap may differ much. It's probably about twice as large."}}, "starts_relaxed": {"by the learned potential": 36, "by DFT": 14}, "in_ωB97X-D3(BJ)": {"parts": [{"part": "Ti", "count": 1, "Hirshfeld_charge_e": 0.13, "Hirshfeld_spin": 1.88}, {"part": "Br", "count": 2, "distances_Å": {"Ti–Br": 2.496}, "Hirshfeld_charge_e": -0.39, "Hirshfeld_spin": 0.05}, {"part": "Br", "count": 1, "distances_Å": {"Ti–Br": 2.479}, "Hirshfeld_charge_e": -0.36, "Hirshfeld_spin": 0.02}], "angles_degrees": {"Br–Ti–Br": [112, 124]}, "zero_point_energy_eV": 0.061, "harmonic_wavenumbers_cm⁻¹": "52 56 82 175 293 326", "atoms_Å": "Ti 0.000 0.000 0.000; Br 1.275 -1.297 -1.710; Br 0.117 2.461 -0.399; Br -1.235 -1.035 1.884"}}], "notes_on_the_results": {"doubts": ["ωB97M-V is 0.51 eV from CCSD(T) for the vertical ionisation energy (and over 0.35 eV for the adiabatic ionisation energy and 1 threshold), so the main value is unsure.", "CCSD(T) is unsure, since its triples move it by 0.92 eV for the vertical ionisation energy (and over 0.6 eV for the adiabatic ionisation energy).", "The methods disagree on the spin of TiBr2⁻: the doublet is lower in ωB97M-V, by up to 0.08 eV. The relaxed TiBr2⁻ is taken as the quartet in every method.", "The methods disagree on the spin of TiBr2⁻: in CCSD(T) the doublet, at the neutral's structure, is 0.09 eV below the relaxed quartet that is given, in electronic energy."]}, "run_times": ["ωB97X-D3(BJ) relaxations of a neutral species, with its vibrations, and its single points in four functionals and with spin–orbit coupling, and its ions at that structure, its Hartree–Fock orbitals and its dipole in small fields, in PySCF, 3 runs (1 to 4 atoms): 18 to 1,322 s each on 4 vCPUs (AMD EPYC).", "CCSD(T) in a quadruple-zeta basis, in PySCF, 6 runs (4 atoms): 136 to 820 s each on 16 vCPUs (AMD EPYC).", "search over the ions' shapes, conformers and spins, with the learned potential OrbMol-v2, 2 runs (3 to 4 atoms): 17 to 19 s each on 4 vCPUs (AMD EPYC, Intel Xeon).", "ωB97X-D3(BJ) relaxations of a cation, with its vibrations, and its single points in four functionals and with spin–orbit coupling, in PySCF, 3 runs (1 to 4 atoms): 17 to 954 s each on 4 vCPUs (AMD EPYC, Intel Xeon).", "ωB97X-D3(BJ) relaxations of an anion, with its vibrations, and its single points in four functionals and with spin–orbit coupling, in PySCF, 3 runs (1 to 4 atoms): 22 to 2,276 s each on 4 vCPUs (AMD EPYC, Intel Xeon).", "CCSD(T) in a quadruple-zeta basis, in PySCF, 3 runs (3 atoms): 342 to 881 s each on 8 vCPUs (AMD EPYC).", "CCSD(T) in a quadruple-zeta basis, in PySCF, 3 runs (1 atoms): 13 to 16 s each on 4 vCPUs (AMD EPYC)."]}